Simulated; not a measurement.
{"material": "amorphous Zr₀.₉La₀.₁O₁.₉₅ on SiGe", "family": "amorphous insulators on silicon, germanium and other cubic channels", "design": {"channel": "SiGe", "host": "Zr", "guest": "La", "share": 0.1, "nitrogen": 0}, "what": "one periodic stack of amorphous Zr₀.₉La₀.₁O₁.₉₅ and SiGe(001), with two interfaces", "formula": "La4Zr35Ge44O92Si44", "method": "A stack is periodic, with two abrupt interfaces on SiGe(001), and has no native oxide, interlayer, hydrogen or fixed charge. The insulator has just enough extra anions to take the electrons of the faces' cut bonds. The channel is an unstrained, ordered cell of eight atoms, and not a random alloy. The insulator was melted and quenched between the faces by the learned potential PET-MAD, with every mass set to 25 u, under restraints that keep the channel whole, its back bonds free of anions, the anions apart and the film unpolarised. Then r²SCAN relaxed it for up to about eight steps at one k-point, with the channel's inner planes held, and lined up the two sides by the potentials at their atoms. The insulator's edges are medians over 6 cells of the glass alone, which PET-MAD quenched and r²SCAN relaxed. They are from PBE0 with 1/ε∞ of exact exchange, in one snapshot of PET-MAD's zero-point and 300 K vibrations. The channel's edges are HSE06's at r²SCAN's lattice, with the valence edge raised as spin–orbit coupling raises r²SCAN's. The code is our DFT code, but for the channel's lattice and spin–orbit shift and the glass's ε∞, which are VASP's.", "check_against_measurements": {"summary": "This method failed its check, against internal photoemission from one group on 12 channels and photoemission from seven groups on silicon. Between channels, a change in the insulator's conduction edge over the channel's valence edge was 0.68 eV off (root mean square), where 0.5 was allowed and predicting no change gives 0.70. A change of insulator was 0.69 eV off for electrons, against 0.64, and 0.87 for holes, against 0.92. Without silica, both were about twice as far off as predicting no change. Against internal photoemission, the conduction edges of insulators other than silica lay 0.5 eV too low on silicon, on average, and 0.5 eV too high on germanium. Barriers for holes were 0.7 eV too high on average, and Al₂O₃'s and HfO₂'s on silicon 0.9 to 2.3 eV too high. Nine of the alloy channels weren't compared, SiGe among them. The channel's gap, which the barrier for electrons subtracts, is unchecked, as are the density, the permittivity and the bonds.", "properties": {}}, "caveats": ["The potential feels no long-range field, and it sets where the ions near the interface end up, and so the interface's dipole. Melting eight pairs again in r²SCAN moved their mean barriers by up to 0.7 eV, and the standard errors leave that out.", "A stack has a gap if r²SCAN gives it over 0.3 eV at its one k-point. The others are averaged in, and the mean is unsound if they are the majority.", "By our own rule, a cell is partly crystallised if its cations' strongest Bragg peak is over half a perfect crystal's. Glassy ones have 0.15 to 0.4 of it, and some lie between.", "The hybrid's gaps of these glasses can miss those of real films by about 2 eV either way. Silica's is 9.9 eV against a measured 8.9 (Afanas'ev and Stesmans, 2000)."], "this_stack": {"electron_barrier_ev": 1.816, "hole_barrier_ev": 2.867, "r2scan_gap_at_one_k_point_ev": 0.602}, "mean_of_all_stacks": {"electron_barrier_ev": 1.502, "hole_barrier_ev": 3.181, "percent_with_a_gap": 100.0}, "partly_crystallised": false, "strongest_bragg_peak_of_the_cations": 0.335, "mean_atom_of_the_channel_faces": {"bonds_to_insulator_anions": 2.0, "bonds_to_insulator_cations": 0.0, "bonds_along_the_face": 0.0, "share_with_under_four_bonds": 0.062}, "largest_force_left_ev_angstrom": 0.211, "quench_ps": 13.8, "structure_from_learned_potential": {"lattice_angstrom": [[11.106, 0.0, 0.0], [0.0, 11.106, 0.0], [0.0, 0.0, 31.09]], "sites_fractional": [["Si", 0.0224, 0.0262, 0.4492], ["Ge", 0.2413, 0.2576, 0.4557], ["Si", 0.0271, 0.5011, 0.4476], ["Ge", 0.2163, 0.7349, 0.4477], ["Si", 0.5204, 0.0189, 0.4482], ["Ge", 0.7309, 0.2298, 0.445], ["Si", 0.4986, 0.5439, 0.4645], ["Ge", 0.737, 0.724, 0.443], ["Si", 0.1277, 0.3673, 0.4002], ["Ge", 0.3704, 0.1266, 0.4061], ["Si", 0.119, 0.8843, 0.4019], ["Ge", 0.3762, 0.6184, 0.4054], ["Si", 0.6132, 0.3762, 0.4032], ["Ge", 0.8764, 0.118, 0.4014], ["Si", 0.6197, 0.8746, 0.403], ["Ge", 0.8835, 0.6094, 0.4021], ["Si", 0.0, 0.247, 0.3573], ["Ge", 0.2503, 0.0011, 0.3578], ["Si", 0.9999, 0.7493, 0.3587], ["Ge", 0.2474, 0.4993, 0.3577], ["Si", 0.4991, 0.2475, 0.3589], ["Ge", 0.7452, 0.9961, 0.3573], ["Si", 0.4994, 0.7472, 0.3591], ["Ge", 0.7443, 0.4946, 0.3578], ["Si", 0.1223, 0.125, 0.3126], ["Ge", 0.3778, 0.375, 0.3126], ["Si", 0.1223, 0.625, 0.3126], ["Ge", 0.3778, 0.875, 0.3126], ["Si", 0.6223, 0.125, 0.3126], ["Ge", 0.8778, 0.375, 0.3126], ["Si", 0.6223, 0.625, 0.3126], ["Ge", 0.8778, 0.875, 0.3126], ["Si", 0.0027, 0.0, 0.2679], ["Ge", 0.2472, 0.25, 0.2679], ["Si", 0.0027, 0.5, 0.2679], ["Ge", 0.2472, 0.75, 0.2679], ["Si", 0.5027, 0.0, 0.2679], ["Ge", 0.7472, 0.25, 0.2679], ["Si", 0.5027, 0.5, 0.2679], ["Ge", 0.7472, 0.75, 0.2679], ["Si", 0.1223, 0.375, 0.2233], ["Ge", 0.3778, 0.125, 0.2233], ["Si", 0.1223, 0.875, 0.2233], ["Ge", 0.3778, 0.625, 0.2233], ["Si", 0.6223, 0.375, 0.2233], ["Ge", 0.8778, 0.125, 0.2233], ["Si", 0.6223, 0.875, 0.2233], ["Ge", 0.8778, 0.625, 0.2233], ["Si", 0.0027, 0.25, 0.1786], ["Ge", 0.2472, 0.0, 0.1786], ["Si", 0.0027, 0.75, 0.1786], ["Ge", 0.2472, 0.5, 0.1786], ["Si", 0.5027, 0.25, 0.1786], ["Ge", 0.7472, 0.0, 0.1786], ["Si", 0.5027, 0.75, 0.1786], ["Ge", 0.7472, 0.5, 0.1786], ["Si", 0.1223, 0.125, 0.134], ["Ge", 0.3778, 0.375, 0.134], ["Si", 0.1223, 0.625, 0.134], ["Ge", 0.3778, 0.875, 0.134], ["Si", 0.6223, 0.125, 0.134], ["Ge", 0.8778, 0.375, 0.134], ["Si", 0.6223, 0.625, 0.134], ["Ge", 0.8778, 0.875, 0.134], ["Si", 0.0017, 0.0036, 0.088], ["Ge", 0.247, 0.2533, 0.0878], ["Si", 0.0011, 0.5008, 0.0867], ["Ge", 0.2484, 0.7551, 0.0888], ["Si", 0.4999, 0.002, 0.0898], ["Ge", 0.7501, 0.2546, 0.0875], ["Si", 0.5013, 0.5026, 0.0891], ["Ge", 0.7523, 0.7491, 0.0894], ["Si", 0.1258, 0.3798, 0.0409], ["Ge", 0.3824, 0.1307, 0.044], ["Si", 0.1274, 0.8846, 0.0433], ["Ge", 0.3864, 0.6365, 0.0453], ["Si", 0.6232, 0.3846, 0.0433], ["Ge", 0.8891, 0.1376, 0.0422], ["Si", 0.6318, 0.8843, 0.0486], ["Ge", 0.8833, 0.6353, 0.0408], ["Si", 0.0256, 0.2429, 0.9936], ["Ge", 0.2344, 0.0334, 0.9958], ["Si", 0.0297, 0.7458, 0.9988], ["Ge", 0.2394, 0.5341, 0.0001], ["Si", 0.5248, 0.2374, 0.0019], ["Ge", 0.7345, 0.0293, 0.0021], ["Si", 0.5248, 0.7566, 0.0041], ["Ge", 0.7244, 0.5372, 0.9959], ["O", 0.1128, 0.6144, 0.4598], ["O", 0.885, 0.2792, 0.8208], ["O", 0.6241, 0.1157, 0.4608], ["Zr", 0.0509, 0.997, 0.7068], ["O", 0.8579, 0.5146, 0.8515], ["O", 0.1219, 0.034, 0.5701], ["O", 0.9609, 0.1167, 0.6631], ["O", 0.5699, 0.5566, 0.6658], ["Zr", 0.6477, 0.1106, 0.86], ["O", 0.016, 0.5961, 0.6959], ["O", 0.1041, 0.1447, 0.8296], ["O", 0.8134, 0.2463, 0.4931], ["Zr", 0.2032, 0.0906, 0.8832], ["O", 0.748, 0.5061, 0.9399], ["Zr", 0.2656, 0.4833, 0.8059], ["O", 0.2071, 0.799, 0.5904], ["O", 0.6138, 0.8311, 0.6524], ["O", 0.1233, 0.6403, 0.9859], ["O", 0.5889, 0.1062, 0.5715], ["O", 0.4962, 0.7326, 0.897], ["O", 0.9721, 0.112, 0.7554], ["O", 0.6478, 0.2655, 0.7315], ["O", 0.6158, 0.6246, 0.4552], ["O", 0.9611, 0.8478, 0.7228], ["O", 0.2848, 0.0092, 0.9415], ["Zr", 0.6032, 0.6082, 0.7792], ["O", 0.2976, 0.3051, 0.7876], ["Zr", 0.7857, 0.7372, 0.5577], ["O", 0.7561, 0.0617, 0.712], ["O", 0.7791, 0.4114, 0.6827], ["O", 0.3852, 0.0139, 0.5987], ["Zr", 0.3786, 0.566, 0.6964], ["O", 0.1245, 0.1441, 0.9752], ["O", 0.0946, 0.4152, 0.8007], ["O", 0.4117, 0.5591, 0.5914], ["O", 0.6718, 0.6675, 0.8345], ["O", 0.4302, 0.1452, 0.742], ["O", 0.2295, 0.5578, 0.7395], ["Zr", 0.308, 0.6765, 0.5518], ["Zr", 0.1579, 0.8015, 0.8574], ["O", 0.6798, 0.8783, 0.5657], ["Zr", 0.6269, 0.0861, 0.7535], ["O", 0.6254, 0.1417, 0.9848], ["O", 0.5366, 0.9287, 0.7606], ["La", 0.3302, 0.9542, 0.7753], ["O", 0.2699, 0.7683, 0.9085], ["O", 0.9891, 0.4239, 0.4894], ["O", 0.5444, 0.9869, 0.8836], ["Zr", 0.9817, 0.257, 0.517], ["O", 0.27, 0.2301, 0.6258], ["Zr", 0.2925, 0.8823, 0.6418], ["O", 0.3188, 0.4348, 0.8669], ["O", 0.4568, 0.4036, 0.7103], ["Zr", 0.0875, 0.8803, 0.5451], ["O", 0.1815, 0.8361, 0.6976], ["Zr", 0.1162, 0.244, 0.7699], ["O", 0.1826, 0.5532, 0.5596], ["O", 0.3941, 0.9608, 0.6909], ["Zr", 0.5291, 0.8198, 0.707], ["Zr", 0.52, 0.4599, 0.5519], ["O", 0.9229, 0.1758, 0.573], ["O", 0.1994, 0.285, 0.711], ["Zr", 0.2284, 0.4117, 0.5927], ["O", 0.7874, 0.7593, 0.8984], ["Zr", 0.6509, 0.6383, 0.9022], ["O", 0.675, 0.7259, 0.7362], ["Zr", 0.5117, 0.9463, 0.5553], ["O", 0.4709, 0.9591, 0.4926], ["La", 0.8357, 0.3404, 0.8968], ["O", 0.538, 0.418, 0.4878], ["O", 0.6254, 0.2688, 0.8911], ["Zr", 0.087, 0.1699, 0.6115], ["Zr", 0.447, 0.2014, 0.5978], ["O", 0.7325, 0.2169, 0.6476], ["Zr", 0.895, 0.9036, 0.9103], ["O", 0.9995, 0.9442, 0.4908], ["O", 0.6328, 0.6045, 0.5587], ["O", 0.5532, 0.1937, 0.8111], ["O", 0.2626, 0.6462, 0.8385], ["O", 0.7817, 0.9755, 0.9523], ["Zr", 0.4518, 0.3316, 0.9007], ["O", 0.1222, 0.2904, 0.5581], ["O", 0.2532, 0.4943, 0.6547], ["Zr", 0.9028, 0.4441, 0.7935], ["O", 0.0823, 0.1554, 0.4687], ["O", 0.4494, 0.6814, 0.7432], ["Zr", 0.8686, 0.7083, 0.8353], ["O", 0.7393, 0.4985, 0.7664], ["O", 0.94, 0.8206, 0.5721], ["O", 0.5228, 0.5061, 0.8955], ["O", 0.9777, 0.8203, 0.9592], ["O", 0.4529, 0.3017, 0.9632], ["O", 0.3985, 0.7302, 0.6618], ["Zr", 0.4748, 0.311, 0.7688], ["La", 0.7765, 0.0608, 0.6071], ["Zr", 0.0845, 0.7238, 0.7388], ["O", 0.3046, 0.5168, 0.9489], ["O", 0.4647, 0.4834, 0.7947], ["O", 0.0661, 0.961, 0.8881], ["O", 0.0124, 0.7148, 0.873], ["Zr", 0.9186, 0.075, 0.8214], ["O", 0.9749, 0.344, 0.7332], ["Zr", 0.6084, 0.36, 0.6679], ["O", 0.3744, 0.3352, 0.5597], ["Zr", 0.3545, 0.602, 0.8955], ["O", 0.9596, 0.3036, 0.9535], ["O", 0.1953, 0.0736, 0.7411], ["O", 0.4473, 0.7874, 0.577], ["Zr", 0.4117, 0.8937, 0.9126], ["O", 0.9553, 0.6382, 0.7826], ["O", 0.8932, 0.8937, 0.8342], ["O", 0.7975, 0.7443, 0.4943], ["O", 0.6159, 0.6626, 0.9768], ["Zr", 0.8334, 0.228, 0.701], ["O", 0.3431, 0.1978, 0.8832], ["O", 0.2232, 0.788, 0.5035], ["Zr", 0.1044, 0.4371, 0.6892], ["O", 0.1795, 0.0379, 0.6566], ["O", 0.8324, 0.0997, 0.8799], ["La", 0.803, 0.6211, 0.6889], ["O", 0.481, 0.2059, 0.6604], ["O", 0.4563, 0.8503, 0.9732], ["Zr", 0.5648, 0.6816, 0.6164], ["O", 0.2941, 0.9563, 0.8546], ["O", 0.7406, 0.0635, 0.8036], ["O", 0.7613, 0.6724, 0.6194], ["O", 0.159, 0.8233, 0.7907], ["O", 0.5749, 0.3535, 0.6018], ["O", 0.4166, 0.598, 0.5048], ["Zr", 0.3178, 0.1495, 0.6881], ["O", 0.066, 0.3581, 0.6345]]}, "structure_after_r2scan": {"lattice_angstrom": [[11.106, 0.0, 0.0], [0.0, 11.106, 0.0], [0.0, 0.0, 31.09]], "sites_fractional": [["Si", 0.0143, 0.0241, 0.4484], ["Ge", 0.2423, 0.2517, 0.4582], ["Si", 0.0258, 0.4959, 0.447], ["Ge", 0.2055, 0.7358, 0.4486], ["Si", 0.5164, 0.0136, 0.4473], ["Ge", 0.7276, 0.2222, 0.448], ["Si", 0.4835, 0.5609, 0.4655], ["Ge", 0.7323, 0.7256, 0.4448], ["Si", 0.1302, 0.3641, 0.4017], ["Ge", 0.3675, 0.1241, 0.407], ["Si", 0.1145, 0.8844, 0.4012], ["Ge", 0.3682, 0.6243, 0.4045], ["Si", 0.6266, 0.3623, 0.4008], ["Ge", 0.8732, 0.1199, 0.3999], ["Si", 0.6204, 0.8736, 0.4032], ["Ge", 0.8811, 0.6116, 0.4046], ["Si", 0.0015, 0.2496, 0.3576], ["Ge", 0.2497, 0.0004, 0.3577], ["Si", 0.997, 0.7472, 0.3587], ["Ge", 0.2447, 0.4972, 0.3576], ["Si", 0.4946, 0.2441, 0.3593], ["Ge", 0.743, 0.9951, 0.3567], ["Si", 0.4985, 0.7479, 0.359], ["Ge", 0.7457, 0.4975, 0.3584], ["Si", 0.1223, 0.125, 0.3126], ["Ge", 0.3778, 0.375, 0.3126], ["Si", 0.1223, 0.625, 0.3126], ["Ge", 0.3778, 0.875, 0.3126], ["Si", 0.6223, 0.125, 0.3126], ["Ge", 0.8778, 0.375, 0.3126], ["Si", 0.6223, 0.625, 0.3126], ["Ge", 0.8778, 0.875, 0.3126], ["Si", 0.0027, 0.0, 0.2679], ["Ge", 0.2472, 0.25, 0.2679], ["Si", 0.0027, 0.5, 0.2679], ["Ge", 0.2472, 0.75, 0.2679], ["Si", 0.5027, 0.0, 0.2679], ["Ge", 0.7472, 0.25, 0.2679], ["Si", 0.5027, 0.5, 0.2679], ["Ge", 0.7472, 0.75, 0.2679], ["Si", 0.1223, 0.375, 0.2233], ["Ge", 0.3778, 0.125, 0.2233], ["Si", 0.1223, 0.875, 0.2233], ["Ge", 0.3778, 0.625, 0.2233], ["Si", 0.6223, 0.375, 0.2233], ["Ge", 0.8778, 0.125, 0.2233], ["Si", 0.6223, 0.875, 0.2233], ["Ge", 0.8778, 0.625, 0.2233], ["Si", 0.0027, 0.25, 0.1786], ["Ge", 0.2472, 0.0, 0.1786], ["Si", 0.0027, 0.75, 0.1786], ["Ge", 0.2472, 0.5, 0.1786], ["Si", 0.5027, 0.25, 0.1786], ["Ge", 0.7472, 0.0, 0.1786], ["Si", 0.5027, 0.75, 0.1786], ["Ge", 0.7472, 0.5, 0.1786], ["Si", 0.1223, 0.125, 0.134], ["Ge", 0.3778, 0.375, 0.134], ["Si", 0.1223, 0.625, 0.134], ["Ge", 0.3778, 0.875, 0.134], ["Si", 0.6223, 0.125, 0.134], ["Ge", 0.8778, 0.375, 0.134], ["Si", 0.6223, 0.625, 0.134], ["Ge", 0.8778, 0.875, 0.134], ["Si", 0.0002, 0.0029, 0.0887], ["Ge", 0.2467, 0.2519, 0.0879], ["Si", 0.9999, 0.499, 0.0866], ["Ge", 0.2497, 0.7529, 0.0896], ["Si", 0.4995, 0.0002, 0.0904], ["Ge", 0.7513, 0.2517, 0.0872], ["Si", 0.5003, 0.5009, 0.0894], ["Ge", 0.7525, 0.7478, 0.0899], ["Si", 0.1215, 0.3735, 0.0405], ["Ge", 0.3804, 0.1259, 0.0441], ["Si", 0.1241, 0.8796, 0.0455], ["Ge", 0.3828, 0.6312, 0.0449], ["Si", 0.618, 0.3774, 0.0437], ["Ge", 0.8862, 0.1294, 0.0403], ["Si", 0.6279, 0.8785, 0.0492], ["Ge", 0.8801, 0.6315, 0.0403], ["Si", 0.0251, 0.234, 0.9925], ["Ge", 0.2309, 0.023, 0.9987], ["Si", 0.0291, 0.7424, 0.0001], ["Ge", 0.2335, 0.5269, 0.0013], ["Si", 0.5225, 0.2293, 0.0011], ["Ge", 0.7296, 0.0171, 0.0017], ["Si", 0.5228, 0.7499, 0.0049], ["Ge", 0.7206, 0.5263, 0.9982], ["O", 0.1121, 0.6085, 0.4609], ["O", 0.8958, 0.2622, 0.8224], ["O", 0.6173, 0.1119, 0.4622], ["Zr", 0.0506, 0.984, 0.7079], ["O", 0.8572, 0.4967, 0.8528], ["O", 0.1123, 0.0388, 0.5665], ["O", 0.9576, 0.109, 0.6649], ["O", 0.5561, 0.5437, 0.6614], ["Zr", 0.6381, 0.0847, 0.8572], ["O", 0.9999, 0.5794, 0.6995], ["O", 0.1157, 0.1272, 0.8292], ["O", 0.8061, 0.2377, 0.4961], ["Zr", 0.182, 0.0782, 0.8926], ["O", 0.7391, 0.4857, 0.943], ["Zr", 0.2662, 0.4558, 0.8042], ["O", 0.1778, 0.7967, 0.5896], ["O", 0.6095, 0.8023, 0.6632], ["O", 0.1217, 0.6367, 0.9866], ["O", 0.5779, 0.0954, 0.5693], ["O", 0.4893, 0.7109, 0.9007], ["O", 0.9739, 0.0887, 0.7589], ["O", 0.6551, 0.2486, 0.7354], ["O", 0.6073, 0.6268, 0.4533], ["O", 0.9557, 0.8364, 0.7247], ["O", 0.2729, 0.985, 0.9445], ["Zr", 0.5987, 0.5935, 0.7823], ["O", 0.3043, 0.2766, 0.787], ["Zr", 0.7724, 0.7365, 0.5613], ["O", 0.7525, 0.0476, 0.7072], ["O", 0.7651, 0.4056, 0.683], ["O", 0.3652, 0.0207, 0.5913], ["Zr", 0.3726, 0.5491, 0.6956], ["O", 0.127, 0.1363, 0.9733], ["O", 0.0951, 0.3955, 0.7988], ["O", 0.3923, 0.5578, 0.591], ["O", 0.6667, 0.6491, 0.8383], ["O", 0.4372, 0.1405, 0.7356], ["O", 0.2244, 0.5354, 0.7392], ["Zr", 0.2843, 0.6771, 0.5535], ["Zr", 0.165, 0.7733, 0.8514], ["O", 0.6485, 0.8595, 0.5746], ["Zr", 0.6301, 0.0652, 0.7507], ["O", 0.6259, 0.1355, 0.9848], ["O", 0.5107, 0.9264, 0.7632], ["La", 0.3464, 0.0365, 0.7976], ["O", 0.2651, 0.7424, 0.9077], ["O", 0.9842, 0.4156, 0.4878], ["O", 0.5195, 0.9637, 0.8763], ["Zr", 0.9792, 0.2506, 0.5175], ["O", 0.2611, 0.2261, 0.6253], ["Zr", 0.2793, 0.8691, 0.6412], ["O", 0.3106, 0.4118, 0.8668], ["O", 0.4593, 0.3897, 0.7091], ["Zr", 0.0662, 0.8867, 0.5452], ["O", 0.1666, 0.8205, 0.6925], ["Zr", 0.107, 0.2225, 0.7695], ["O", 0.1639, 0.5509, 0.561], ["O", 0.3925, 0.9544, 0.6824], ["Zr", 0.5022, 0.8067, 0.7129], ["Zr", 0.5029, 0.4636, 0.5506], ["O", 0.9162, 0.17, 0.5739], ["O", 0.1907, 0.2703, 0.7113], ["Zr", 0.2167, 0.4089, 0.5935], ["O", 0.7865, 0.7293, 0.9027], ["Zr", 0.6433, 0.6174, 0.9051], ["O", 0.6611, 0.7187, 0.7426], ["Zr", 0.4911, 0.9414, 0.5546], ["O", 0.4641, 0.9495, 0.4907], ["La", 0.8239, 0.3209, 0.8971], ["O", 0.5161, 0.4288, 0.4853], ["O", 0.6118, 0.2472, 0.885], ["Zr", 0.078, 0.1648, 0.613], ["Zr", 0.4333, 0.1974, 0.5936], ["O", 0.7257, 0.2121, 0.6454], ["Zr", 0.8842, 0.8833, 0.9115], ["O", 0.9812, 0.9416, 0.4889], ["O", 0.6143, 0.6079, 0.5604], ["O", 0.5307, 0.1581, 0.8091], ["O", 0.2594, 0.6197, 0.8373], ["O", 0.7643, 0.9559, 0.9513], ["Zr", 0.4428, 0.3067, 0.8979], ["O", 0.1118, 0.2898, 0.5591], ["O", 0.2422, 0.4831, 0.6554], ["Zr", 0.9028, 0.4303, 0.7946], ["O", 0.0758, 0.1494, 0.4691], ["O", 0.4433, 0.6538, 0.7447], ["Zr", 0.861, 0.6941, 0.8377], ["O", 0.736, 0.4859, 0.7697], ["O", 0.9082, 0.8551, 0.5743], ["O", 0.5155, 0.4823, 0.8965], ["O", 0.9829, 0.8215, 0.9604], ["O", 0.4486, 0.2822, 0.9607], ["O", 0.3848, 0.7171, 0.6651], ["Zr", 0.4867, 0.2987, 0.7657], ["La", 0.7675, 0.0526, 0.6035], ["Zr", 0.0781, 0.7125, 0.7386], ["O", 0.2937, 0.4989, 0.9498], ["O", 0.4648, 0.4598, 0.7964], ["O", 0.022, 0.9892, 0.886], ["O", 0.0084, 0.7259, 0.874], ["Zr", 0.9206, 0.0621, 0.8273], ["O", 0.9638, 0.3266, 0.7337], ["Zr", 0.6018, 0.353, 0.6617], ["O", 0.3603, 0.3368, 0.5583], ["Zr", 0.3487, 0.5777, 0.8966], ["O", 0.9595, 0.2885, 0.9511], ["O", 0.2002, 0.0593, 0.7407], ["O", 0.4154, 0.7925, 0.5857], ["Zr", 0.3995, 0.8712, 0.9128], ["O", 0.9555, 0.6248, 0.7865], ["O", 0.8622, 0.8791, 0.8381], ["O", 0.7853, 0.7416, 0.4976], ["O", 0.6131, 0.652, 0.9789], ["Zr", 0.824, 0.2213, 0.6991], ["O", 0.3319, 0.1693, 0.8797], ["O", 0.2067, 0.7899, 0.5041], ["Zr", 0.0958, 0.4244, 0.6918], ["O", 0.1725, 0.0286, 0.6549], ["O", 0.8119, 0.0975, 0.8802], ["La", 0.7869, 0.621, 0.6902], ["O", 0.4748, 0.2015, 0.6554], ["O", 0.4557, 0.8428, 0.9732], ["Zr", 0.5487, 0.6834, 0.618], ["O", 0.2648, 0.9353, 0.862], ["O", 0.74, 0.056, 0.8018], ["O", 0.7573, 0.6621, 0.6197], ["O", 0.1552, 0.8058, 0.7884], ["O", 0.5676, 0.3499, 0.5966], ["O", 0.4053, 0.6161, 0.5061], ["Zr", 0.3147, 0.1362, 0.6859], ["O", 0.0555, 0.3492, 0.6363]]}, "definitions": "The barrier for holes is the channel's valence edge less the insulator's, and that for electrons is the insulator's conduction edge less the channel's. By our own rule, the glass's valence edge passes over one filled level for every 20 anions, which in oxides usually puts it 0.2 to 0.7 eV under the highest, and with nitrogen can put it further. Its conduction edge passes over up to as many empty levels that are spread over fewer than ten atoms.", "run_times": ["r²SCAN and HSE06 on the channel's crystal in our DFT code (8 atoms): 40 s on 16 vCPUs (AMD EPYC).", "melt, quench and vibrations of the glass with PET-MAD, 6 runs (103 atoms): 1,222 to 3,414 s each on 4 vCPUs (AMD EPYC, Intel Xeon).", "r²SCAN relaxation of the glass in our DFT code, 6 runs (103 atoms): 112 to 885 s each on 16 vCPUs (AMD EPYC, Intel Xeon).", "levels of the glass in our DFT code, once with HSE06 and twice with dielectric-dependent PBE0, 6 runs (103 atoms): 249 to 346 s each on 16 vCPUs (AMD EPYC, Intel Xeon).", "melt and quench of the insulator on the channel with PET-MAD, 10 runs (219 atoms): 599 to 1,039 s each on 16 vCPUs (AMD EPYC, Intel Xeon).", "r²SCAN relaxation of the stack in our DFT code, 10 runs (219 atoms): 155 to 654 s each on 16 vCPUs (Intel Xeon)."]}